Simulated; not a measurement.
{"formula": "BiF4", "space_group": "I4/mmm", "property": "effective masses", "method": {"name": "r²SCAN+rVV10 without spin–orbit coupling or phonons, as the bare bands' conductivity masses, averaged over each edge's carriers at 300 K", "program": "The DFT code and BoltzTraP2 26.3.1", "known_error": "In our tests against HSE06 with spin–orbit coupling, r²SCAN's mean masses were 8% off for the electrons of 12 semiconductors and 13% off for the holes of nine, which were mostly too light."}, "notes": ["A carrier's mass is the harmonic mean over directions.", "The distance to the next band is the least at one k-point, among the states within 0.1 eV of the edge.", "Values are capped at 50 mₑ. A heavier mass is only rough, and the interpolation's noise can make it far too light.", "Coordinates of k are in the reciprocal axes of the conventional cell.", "The remaining notes are on the crystal's structure and ground state.", "The gap of a halide in r²SCAN+rVV10 is typically 25 to 35% too narrow, by our tests."], "structure": {"cell": {"a": 5.336, "c": 10.536}, "sites": [["Bi", "2a", 0, 0, 0], ["Bi", "2b", 0, 0, 0.5], ["F", "16m", 0.2327, 0.2327, 0.1143]], "relaxed_in": "r²SCAN+rVV10", "starting_structure": "a calculated one from the Materials Project"}, "values": {"electron_mass_mₑ": 2.4, "electron_masses_by_direction_mₑ": {"in the ab plane": 1.6, "along c": "over 50"}, "electron_density_of_states_mass_mₑ": 7.7, "effective_density_of_conduction_states_at_300_K_per_cm3": 5.4e+20, "conduction_bottom_at": "near k = (0.48, 0, 0)", "distance_to_the_next_conduction_band_eV": 4.19, "hole_mass_mₑ": 1.8, "hole_masses_by_direction_mₑ": {"in the ab plane": 1.2, "along c": "over 50"}, "hole_density_of_states_mass_mₑ": 4.4, "effective_density_of_valence_states_at_300_K_per_cm3": 2.3e+20, "valence_top_at": "zone-boundary point k = (0.5, 0.5, 0.5)", "distance_to_the_next_valence_band_eV": 1.19}, "ground_state": {"method": "r²SCAN+rVV10", "program": "dft", "energy_above_hull_meV_per_atom": 110, "magnetic_order": "none"}, "notes_on_the_results": {"notes": ["Electrons, whose edge lies at a point near k = (0.48, 0, 0): 1.61 mₑ in the ab plane and 200 along c, with a harmonic mean of 2.41. Their density-of-states mass, with all bands and valleys, is 7.70 mₑ. At the edge's own wavevector, the next band lies 4.81 eV higher. Among the states within 0.1 eV of the edge, that vertical distance falls to about 4.19 eV.", "Holes, whose edge lies at the zone-boundary point k = (0.5, 0.5, 0.5): 1.20 mₑ in the ab plane and 870 along c, with a harmonic mean of 1.80. Their density-of-states mass, with all bands and valleys, is 4.40 mₑ. At the edge's own wavevector, the next band lies 1.55 eV lower. Among the states within 0.1 eV of the edge, that vertical distance falls to about 1.19 eV.", "The remaining notes are on the crystal's structure and ground state.", "Another structure of this formula, one from Alexandria in space group I4_1/amd, lies 46 meV per atom below the crystal."]}, "run_times": {"this_property": ["r²SCAN+rVV10 single point with band energies, 2 runs (10 atoms, 75 k-points): 5 s (bands at 1 k-point) and 9 s (bands at 46 k-points) on 4 vCPUs (AMD EPYC).", "r²SCAN+rVV10 single point with band energies, 4 runs (10 atoms, 75 k-points): from 6 s (bands at 256 k-points) to 10 s (bands at 239 k-points) on 16 vCPUs (AMD EPYC), summing to 31 s.", "BoltzTraP2, band interpolation and Boltzmann transport (10 atoms, 2 bands, 501 irreducible k-points): 5 s on 4 vCPUs (Intel Xeon).", "Together these used 9.5 vCPU-minutes."]}}